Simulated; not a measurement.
{"formula": "CaLaAsTe", "space_group": "R3m", "property": "Pockels effect", "method": {"name": "r²SCAN perturbation theory for χ⁽²⁾, the Raman tensors and the Born charges, and r²SCAN+rVV10 finite displacements for the vibrations at Γ, in a clamped cell at 0 K and at low optical frequency", "program": "The DFT code, with our own scripts for combining those by Veithen, Gonze and Ghosez's formula", "known_error": "In our tests on three crystals whose gaps in r²SCAN are under 1.5 eV, CdSe's r was 0.9 times the measured one, GaAs's 1.4 times, and CuCl's had the wrong sign."}, "notes": ["r is in Voigt's notation, with x along a and z along c. Symmetry gives the entries that aren't listed, and all change sign in the inverted crystal.", "Each largest value is over all polarisations of the light and directions of the field. The field's sense, which isn't given, is the one that makes r positive, and its parts' signs follow that.", "A field E changes the refractive index n by −n³rE/2.", "The values leave out spin–orbit coupling.", "The remaining notes are on the crystal's structure and ground state.", "Without spin–orbit coupling, a narrow gap in r²SCAN+rVV10 of a compound of Sb, Te, Hg or Tl can be too wide as well as too narrow.", "With spin–orbit coupling a gap in r²SCAN+rVV10 is usually too narrow, so it needn't be nearer the real one than the gap without."], "structure": {"cell": {"a": 4.428, "c": 21.755}, "sites": [["Ca", "3a", 0, 0, 0], ["La", "3a", 0, 0, 0.4823], ["As", "3a", 0, 0, 0.7434], ["Te", "3a", 0, 0, 0.2449]], "relaxed_in": "r²SCAN+rVV10", "starting_structure": "a calculated one from the Alexandria database"}, "values": {"largest_r_pm_per_V": 1.74, "largest_n3r_pm_per_V": 43.4, "largest_n3r_over_the_permittivity_along_the_field_pm_per_V": 2.62, "of_the_largest_r": {"light_polarised": "at θ = 49° from z and φ = 30° from x", "field": "at θ = 48° from z and φ = 30° from x", "electrons_part_pm_per_V": -0.68, "ions_part_pm_per_V": 2.42, "clamped_permittivity_along_the_field": 17.0, "vibrations_that_give_most": [{"frequency_cm-1": 162, "part_pm_per_V": 1.26, "kinetic_energy": "75% on As and 23% on La"}, {"frequency_cm-1": 94, "part_pm_per_V": 0.71, "kinetic_energy": "55% on Te and 38% on La"}, {"frequency_cm-1": 165, "part_pm_per_V": 0.49, "kinetic_energy": "56% on Ca and 38% on As"}]}, "of_the_largest_n3r_over_the_permittivity": {"light_polarised": "at θ = 54° from z and φ = 30° from x", "field": "at θ = 35° from z and φ = 30° from x", "refractive_index": 2.93, "r_pm_per_V": 1.69, "electrons_part_pm_per_V": -0.65, "ions_part_pm_per_V": 2.34, "clamped_permittivity_along_the_field": 16.3, "vibrations_that_give_most": [{"frequency_cm-1": 162, "part_pm_per_V": 1.44, "kinetic_energy": "75% on As and 23% on La"}, {"frequency_cm-1": 94, "part_pm_per_V": 0.55, "kinetic_energy": "55% on Te and 38% on La"}]}, "r_pm_per_V": {"r13": -1.29, "r51": -1.26, "r33": -0.99, "r22": 0.08}, "electrons_parts_pm_per_V": {"r13": 0.32, "r51": 0.35, "r33": 0.86, "r22": -0.12}, "ions_parts_pm_per_V": {"r13": -1.6, "r51": -1.61, "r33": -1.86, "r22": 0.2}, "refractive_indices_for_light_polarised": {"across c": 2.974, "along c": 2.85}}, "ground_state": {"method": "r²SCAN+rVV10", "program": "dft", "energy_above_hull_meV_per_atom": 53, "magnetic_order": "none"}, "notes_on_the_results": {"notes": ["The electrons' response keeps r²SCAN's own gap, which is about 1.2 eV on its k-mesh, though a mesh can miss the band edges. The cell is clamped, as above its acoustic resonances, so the part that a piezoelectric strain adds is left out.", "The product n³r is largest for about the same light and field as r."]}, "run_times": {"this_property": ["r²SCAN DFPT Raman tensors and χ⁽²⁾ with their ground state (4 atoms, 5×5×5 k-mesh, 12×12×12 k-mesh for the density and further k-points of its own for the field's response): 72 s on 16 vCPUs (AMD EPYC).", "r²SCAN+rVV10 finite-difference Γ-point phonons with their ground state (4 atoms, 108 k-points): 27 s on 4 vCPUs (AMD EPYC).", "r²SCAN DFPT permittivity and Born charges with their ground state (4 atoms, 108 k-points, 256-point k-mesh for the density and further k-points of its own for the field's response): 84 s on 4 vCPUs (AMD EPYC).", "Together these used 27 vCPU-minutes."]}}